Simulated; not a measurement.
{"formula": "BAs", "space_group": "P6_3mc", "property": "Bader charges", "method": {"name": "r²SCAN, with Bader's analysis of the density", "program": "our DFT code", "known_error": "In our tests on over 100 crystals, our DFT code's and VASP's mean charges of an element differed by 0.01 e in the median, and by about 0.3 e at most, in perchlorates, where our DFT code's match a calculation with all the electrons."}, "notes": ["A Bader charge is not an oxidation state: in a salt it's usually smaller, and in an alloy it also counts how the atoms share the space.", "Our own script averages the atoms' charges, and gives any maximum of the density on a bond between two like atoms of a non-metal or metalloid to those atoms.", "The remaining notes are on the crystal's structure and ground state.", "The gap in r²SCAN is typically 20 to 30% too narrow, by our tests."], "caution": "The crystal's structure or ground state is in some doubt; see the notes after the results.", "values": {"mean_charges_e": {"B": 0.2, "As": -0.2}, "mean_basin_volumes_Å3": {"B": 8.7, "As": 18.6}}, "structure": {"cell": {"a": 3.366, "c": 5.574}, "sites": [["B", "2b", "1/3", "2/3", 0], ["As", "2b", "1/3", "2/3", 0.3742]], "relaxed_in": "r²SCAN", "starting_structure": "a calculated one from the Alexandria database"}, "ground_state": {"method": "r²SCAN", "program": "our DFT code", "energy_above_hull_meV_per_atom": 30, "magnetic_order": "none"}, "notes_on_the_results": {"notes": ["The remaining notes are on the crystal's structure and ground state.", "Another structure of this formula, a measured one (COD 9008833) in space group F-43m, lies 12 meV per atom below the crystal."]}, "run_times": {"this_property": ["Our DFT code, r²SCAN single point with Bader charges (4 atoms, 847 k-points): 6 s on 4 vCPUs (AMD EPYC)."]}}